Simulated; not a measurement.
{"formula": "PbHF3", "space_group": "P2_1/m", "property": "relaxed structure and formation energy", "method": {"name": "r²SCAN", "program": "dft", "known_error": "On oxides and halides in our tests, it missed measured formation enthalpies by 0.07 eV per atom and volumes by 1% on average. Its competing phases and elements may have used any of our builds. Put on one zero, their energies agreed within 0.13 meV per atom in nine of ten, but about one magnetic run in fifty ended in another state."}, "notes": ["A learned potential took the relaxation's first steps, and DFT finished it. No distortion of lower symmetry was looked for, except any that an order of spins or orbitals brings, so the crystal may be unstable against one.", "The values with spin–orbit coupling rest on a further run, with no atom moved. All the others leave it out. In our tests on four compounds of Pb, formation energies lay 0.12 eV per atom below measured enthalpies on average without the coupling, and 0.03 below with it.", "The hull is built from a list of measured and predicted phases of these elements, in the same method. Most of those were relaxed by a learned potential and then loosely by DFT, which in a few left the potential's cell as it was.", "Without spin–orbit coupling, which lowers free atoms of Tl, Pb, Bi and Po, the cohesive energy is too high.", "The formation energy leaves out zero-point energy, which matters with so much hydrogen.", "A label such as F1 counts that element's sites, in the structure's order.", "The formation energy is relative to fcc Pb, H₂ molecules and F₂ molecules.", "Our list of phases has no other structure of this formula, so none was compared.", "Without spin–orbit coupling, the gap in r²SCAN of a halide of Tl or Pb is typically about 10% too narrow.", "With spin–orbit coupling a gap in r²SCAN is usually too narrow, so it needn't be nearer the real one than the gap without."], "values": {"formation_energy_eV_per_atom": -2.226, "energy_above_hull_meV_per_atom": 0, "cohesive_energy_eV_per_atom": 3.78, "band_gap_eV": 4.98, "gap_is_direct": false, "least_direct_gap_eV": 5.33, "density_g_per_cm3": 7.04, "volume_Å3_per_atom": 12.51, "magnetic_order": "none", "formation_energy_with_spin_orbit_eV_per_atom": -2.147, "band_gap_with_spin_orbit_eV": 4.52, "least_direct_gap_with_spin_orbit_eV": 4.87, "dimensions_of_bonding": 3, "is_polar": false, "nearest_neighbours_Å": {"H–F": 1.04, "Pb–F": 2.5}, "neighbours": {"Pb": "9 F at 2.50 to 2.79 Å", "H": "2 F at 1.04 and 1.25 Å (179° apart)", "F1": "1 H at 1.25 Å and 3 Pb (2 at 2.59 and 1 at 2.64 Å)", "F2": "1 H at 1.04 Å and 2 Pb at 2.66 Å (Pb–F–Pb 99°)", "F3": "4 Pb (1 at 2.50, 2 at 2.57 and 1 at 2.79 Å)"}, "lowest_mixture_of_other_formulas": [{"formula": "Pb(HF2)2", "space_group": "Fddd", "share_of_atoms": 0.7, "formation_energy_eV_per_atom": -2.064, "structure_is_from": "OQMD"}, {"formula": "PbF2", "space_group": "Fm-3m", "share_of_atoms": 0.3, "formation_energy_eV_per_atom": -2.557, "structure_is_from": "the Materials Project"}], "energy_above_that_mixture_meV_per_atom": -14}, "structure": {"cell": {"a": 4.946, "b": 4.041, "c": 6.444, "beta": 103.66}, "sites": [["Pb", "2e", 0.18, 0.25, 0.2977], ["H", "2e", 0.3576, 0.25, 0.8572], ["F", "2e", 0.1127, 0.25, 0.8784], ["F", "2e", 0.563, 0.25, 0.8425], ["F", "2e", 0.7581, 0.25, 0.449]], "relaxed_in": "r²SCAN", "before_relaxation": {"source": "a calculated one from the Open Quantum Materials Database", "space_group": "P2_1/m", "cell": {"a": 4.885, "b": 3.964, "c": 6.283, "beta": 104.34}, "sites": [["Pb", "2e", 0.1914, 0.25, 0.301], ["H", "2e", 0.3551, 0.25, 0.8594], ["F", "2e", 0.1172, 0.25, 0.8773], ["F", "2e", 0.5726, 0.25, 0.8476], ["F", "2e", 0.7416, 0.25, 0.4372]]}}, "notes_on_the_results": {"notes": ["Through its 9 F, Pb shares faces with 2 Pb, edges with 6 Pb, and corners with 2 Pb.", "The relaxed crystal is itself among the listed phases, one from OQMD.", "No moments survive from a start with parallel spins.", "The band gap is indirect, from a point near k = (0.5, 0.42, 0) to a point near k = (0.45, 0, −0.37). The least direct gap lies at a point near k = (0.47, 0, −0.25). Here k is in the reciprocal axes of the conventional cell."]}, "run_times": {"relaxation_and_ground_state": ["The learned potential PET-MAD, first guess at the structure, which DFT may not use (10 atoms): 9 s on 4 vCPUs (AMD EPYC).", "r²SCAN single point, 2 runs (10 atoms): 4 s (48 k-points) and 10 s (72 k-points, spin-polarised) on 4 vCPUs (Intel Xeon).", "r²SCAN relaxation (10 atoms, 72 k-points, 10 steps): 19 s on 4 vCPUs (Intel Xeon).", "r²SCAN relaxation (10 atoms, 288 k-points, 2 steps): 4 s on 16 vCPUs (AMD EPYC).", "r²SCAN single point with band energies, 3 runs (10 atoms, 72 k-points): from 6 s (bands at 10 k-points) to 18 s (bands at 162 k-points) on 4 vCPUs, summing to 32 s.", "r²SCAN+SOC single point with band energies, 2 runs (10 atoms, 48 k-points): 6 s (with a search for the band edges over many further k-points) and 7 s (bands at 15 k-points) on 16 vCPUs.", "Together these used 9.5 vCPU-minutes."]}}